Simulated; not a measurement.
{"formula": "In5Sb", "space_group": "Amm2", "property": "orbital make-up of the electronic states", "method": {"name": "r²SCAN, with Löwdin's projections of the states", "program": "our DFT code", "known_error": "In our tests on 61 crystals, our DFT code and VASP agreed within 0.05 eV on a centre and 1 point on a share nine times in ten, but another choice of orbitals often changes a share by 10 to 60% of itself, and typically moves a centre by 0.1 eV, or by 0.3 for an early metal's d and 0.7 for a metal's p."}, "notes": ["Our DFT code projects the states on free atoms' orbitals, made orthogonal by Löwdin's method, and our own script averages over energy, so counts and shares are approximate.", "A shell's centre is the mean energy of the middle 80% of its filled states, over all its element's atoms, and its marks are the means around their 10% and 90% points. Its count includes its share of the bonds, so a formally empty shell has one too.", "Energies are from the Fermi level, and states are counted down to −17 eV. A shell may have gaps between its marks, so its centre is a mean and needn't be a level. Weight in a distant band can pull a mark far out, and the centre too.", "Densities of states are of both spins, and are converged to about 5%, except beside narrow peaks and in dips. Those at the Fermi level are averaged over about 0.1 eV, so beside a steep edge they take in its tail.", "The rest of the states lies in shells that aren't named, such as most elements' outer s, or in no orbital, as between the atoms.", "These states are calculated without spin–orbit coupling, which would split In 5p and Sb 5p."], "values": {"filled_shells": {"In 5s": {"electrons_per_atom": 1.3, "centre_eV": -4.68, "lower_mark_eV": -8.2, "upper_mark_eV": -1.1}, "In 5p": {"electrons_per_atom": 1.7, "centre_eV": -3.56, "lower_mark_eV": null, "upper_mark_eV": -0.6}, "Sb 5s": {"electrons_per_atom": 1.6, "centre_eV": -8.98, "lower_mark_eV": -10.7, "upper_mark_eV": -3.6}, "Sb 5p": {"electrons_per_atom": 3.3, "centre_eV": -2.82, "lower_mark_eV": -6.4, "upper_mark_eV": -0.7}}, "states_at_the_fermi_level_per_eV_per_atom": 0.37, "mean_states_per_eV_per_atom_in_ranges_from_the_fermi_level": {"−1.5 to 0 eV": 0.47, "−0.3 to 0 eV": 0.4, "0 to 0.3 eV": 0.38, "0 to 1.5 eV": 0.46}, "shares_at_the_fermi_level_percent": {"In 5p": 54, "In 5s": 25, "Sb 5p": 17, "Sb 5s": 2, "the rest": 2}, "states_at_the_fermi_level_per_eV_per_atom_of_its_element": {"In 5s": 0.11, "In 5p": 0.24, "Sb 5s": 0.038, "Sb 5p": 0.37}}, "structure": {"cell": {"a": 6.413, "b": 4.208, "c": 12.203}, "sites": [["In", "2a", 0, 0, 0], ["In", "2a", 0, 0, 0.3158], ["In", "2b", 0.5, 0, 0.3342], ["In", "4c", 0.251, 0, 0.6645], ["Sb", "2b", 0.5, 0, 0.0164]], "relaxed_in": "r²SCAN", "starting_structure": "a calculated one from the Alexandria database"}, "ground_state": {"method": "r²SCAN", "program": "our DFT code", "energy_above_hull_meV_per_atom": 97, "magnetic_order": "none"}, "notes_on_the_results": {"notes": ["Part of In 5p lies far down, among the s bands, which pull its lower mark down to −8.6 eV, so that isn't given as a value.", "Within 1.5 eV of the Fermi level the density of states, per eV and atom and averaged over about 0.1 eV, is highest (0.55) at −1.15 eV. Within 1.5 eV of the Fermi level it is lowest (0.37) at the Fermi level.", "The remaining notes are on the crystal's structure and ground state.", "The crystal's relaxation began in space group Cm with 6 atoms in the primitive cell, and ended within 0.03 Å of the higher symmetry of space group Amm2."]}, "run_times": {"this_property": ["Our DFT code, r²SCAN single point with density of states (6 atoms, 486 k-points, 2,890-point k-mesh for the density of states): 86 s on 16 vCPUs (Intel Xeon)."]}}